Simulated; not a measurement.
{"formula": "YbCo2Ge2", "space_group": "I4/mmm", "property": "magnetic moments under pressure", "method": {"name": "r²SCAN, from cells of slightly less and more volume with the shape and atoms relaxed, at 0 K", "program": "dft", "known_error": "In our tests of r²SCAN on three strongly magnetic metals, the net moment's fall with pressure was within 12% of the measured one in two of them, but three times too small in YFe₂, and in 29 crystals whose d ln m/d ln V was 1 or more, another meta-GGA found no magnetic order in half, and typically differed by a factor of two in the rest."}, "notes": ["The values leave out spin–orbit coupling.", "The remaining notes are on the crystal's structure and ground state.", "r²SCAN binds trivalent Yb too weakly, by about 0.6 eV for each Yb atom beyond its usual error, and divalent YbCl₂ by 0.4, in our tests against measurement. It also puts Yb's filled 4f levels too high, which narrows the gap of a compound of divalent Yb or closes it."], "caution": "Some of these results are doubtful; see the notes after them.", "structure": {"cell": {"a": 3.917, "c": 10.126}, "sites": [["Yb", "2a", 0, 0, 0], ["Co", "4d", 0, 0.5, 0.25], ["Ge", "4e", 0, 0, 0.371]], "relaxed_in": "r²SCAN", "starting_structure": "a calculated one from the Materials Project"}, "values": {"log_moment_slope_with_log_volume": null, "hydrostatic_bulk_modulus_GPa": 98.5}, "ground_state": {"method": "r²SCAN", "program": "dft", "energy_above_hull_meV_per_atom": 0, "magnetic_order": "ferrimagnetic", "kind_of_order_is_decided_in_this_method": false}, "notes_on_the_results": {"notes": ["With 2% less and more volume (steps of 0.02 in ln V), and the shape and atoms relaxed, in the same magnetic order, the pressure changes by +2.13 and −1.80 GPa, which is a bulk modulus of 98.5 GPa. Each 1% of volume changes a by 0.35% and c by 0.29%.", "The integral of the spin density's size, which is 0.23 μB per atom, changes by −88.82% when squeezed and by +47.58% when stretched, but some spins turn over, so no slope is given.", "The remaining notes are on the crystal's structure and ground state.", "The magnetic order is undecided, since the lowest states are too close to rank with confidence. DFT often gives a metal weak moments that the real one lacks, so this one's may not be real.", "Spin–orbit coupling takes the ground state's density of states at the Fermi level from 0.62 to 1.32 per eV per atom. So large a change may come from a sharp peak, and is then unreliable."]}, "run_times": {"this_property": ["r²SCAN relaxation in a fixed cell, 9 runs (10 atoms, 588 k-points, spin-polarised): from 95 s (1 step) to 8.7 min (3 steps) on 16 vCPUs (AMD EPYC), summing to 39 min.", "r²SCAN relaxation in a fixed cell, with its SCF unconverged, 3 runs (10 atoms, 588 k-points, spin-polarised): 1.8 to 2.6 min each on 16 vCPUs (AMD EPYC), summing to 6.5 min.", "Together these used 12 vCPU-hours."]}}